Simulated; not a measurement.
{"formula": "La5In2Sn2", "space_group": "Cmce", "property": "magnetic ground state among collinear orders", "method": {"name": "r²SCAN", "program": "dft", "known_error": "On metals with no moment on V to Ni or in an f shell in our tests, it told rightly whether a magnet has a net moment or is an antiferromagnet in 4 of 7, gave moments to 7 of 18 that have no magnetic order, and made weak magnets' moments several times too large. Its competing phases and elements may have used any of our builds. Put on one zero, their energies agreed within 0.13 meV per atom in nine of ten, but about one magnetic run in fifty ended in another state."}, "notes": ["The moments are spins alone, and a site's is that within a sphere whose radius is about 0.4 of its atom's shortest bond.", "A label such as La1 counts that element's sites, in the structure's order.", "The values with spin–orbit coupling rest on a further run, with no atom moved and the spins started along c. All the others leave it out.", "The polarisation is averaged over about 0.1 eV.", "r²SCAN can give a metal moments that are too large, or that the real one lacks, and can choose the wrong order."], "caution": "Some of these results are doubtful; see the notes after them.", "structure": {"cell": {"a": 16.663, "b": 8.536, "c": 8.574}, "sites": [["La", "4a", 0, 0, 0], ["La", "16g", 0.137, 0.1816, 0.3259], ["In", "8d", 0.2096, 0, 0], ["Sn", "8f", 0, 0.1213, 0.6243]], "relaxed_in": "r²SCAN", "starting_structure": "a calculated one from the Alexandria database"}, "values": {"magnetic_order": "ferromagnetic", "kind_of_order_is_decided_in_this_method": true, "net_moment_μB_per_formula_unit": 1.56, "magnetisation_T": 0.06, "site_moments_μB": {"La1": 0.19, "La2": 0.09, "In": 0.07}, "spin_polarisation_at_fermi_level_percent": 5, "with_spin_orbit": {"sizes_of_spin_moments_μB": {"La": 0.11}, "net_spin_moment_μB_per_formula_unit": 1.43}, "without_it_on_the_same_k_points": {"sizes_of_spin_moments_μB": {"La": 0.11}, "net_spin_moment_μB_per_formula_unit": 1.45}, "list_of_orders": [{"order": "parallel spins", "energy_meV_per_magnetic_atom": 0}, {"order": "spins opposed in all of the La1–La1 pairs at 9.36 Å", "energy_meV_per_magnetic_atom": 11.4}, {"order": "no moments", "energy_meV_per_magnetic_atom": 33}]}, "ground_state": {"method": "r²SCAN", "program": "dft", "energy_above_hull_meV_per_atom": 73}, "notes_on_the_results": {"notes": ["By their coarse meshes of k-points, the list's energies can be several meV off.", "This is the lowest state found from eight collinear starts. The list's distances and energies, per magnetic atom, are from rougher runs with fewer k-points, on the structure relaxed from parallel spins. With the full k-points, and relaxed only where that promised a gain, the best other state lies 7.6 meV per magnetic atom higher. Most of the moment lies outside the spheres of the atoms that count as magnetic, so these energies aren't couplings between those atoms' spins. The atoms that count as magnetic here are 1/5 of the La."]}}